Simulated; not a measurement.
{"material": "amorphous Sc₀.₈Ta₀.₂O₁.₇ on Ge", "family": "amorphous insulators on silicon, germanium and other cubic channels", "design": {"channel": "Ge", "host": "Sc", "guest": "Ta", "share": 0.2, "nitrogen": 0}, "what": "one cell of amorphous Sc₀.₈Ta₀.₂O₁.₇", "formula": "Sc32Ta8O68", "method": "Quenched from the melt with the learned potential PET-MAD, which also gave the vibrations, and relaxed with its cell in r²SCAN (our DFT code). The gap with vibrations is from one snapshot, so its difference from the gap at rest is noisy. A gap is at Γ. It passes over one filled level for every 20 anions, and up to as many empty ones that are spread over fewer than ten atoms. The number of empty levels that are passed over is 1 in r²SCAN, 1 in HSE06, and in dielectric-dependent PBE0 1 at rest and 0 in the snapshot. So those four gaps may not all end on the same level. With no empty level passed over in each, and the same filled ones, the gaps would be 4.18, 5.30, 5.98 and 5.69 eV. Our DFT code is version 0.2.0, and VASP is version 6.6.1, in our patched build r10. PET-MAD gives forces in two ways, as the gradient of its energy and by a quicker direct prediction, which needn't agree with it. This cell was quenched with the gradient, and the glasses in the method's own check against measurements with the direct forces. The optical permittivity is from r²SCAN in VASP.", "check_against_measurements": {"summary": "This method failed its check, against internal photoemission from one group on 12 channels and photoemission from seven groups on silicon. Between channels, a change in the insulator's conduction edge over the channel's valence edge was 0.68 eV off (root mean square), where 0.5 was allowed and predicting no change gives 0.70. A change of insulator was 0.69 eV off for electrons, against 0.64, and 0.87 for holes, against 0.92. Without silica, both were about twice as far off as predicting no change. Against internal photoemission, the conduction edges of insulators other than silica lay 0.5 eV too low on silicon, on average, and 0.5 eV too high on germanium. Barriers for holes were 0.7 eV too high on average, and Al₂O₃'s and HfO₂'s on silicon 0.9 to 2.3 eV too high. Nine of the alloy channels weren't compared, SiGe among them. The channel's gap, which the barrier for electrons subtracts, is unchecked, as are the density, the permittivity and the bonds.", "properties": {}}, "caveats": ["By our own rule, a cell is partly crystallised if its cations' strongest Bragg peak is over half a perfect crystal's. Glassy ones have 0.15 to 0.4 of it, and some lie between.", "The hybrid's gaps of these glasses can miss those of real films by about 2 eV either way. Silica's is 9.9 eV against a measured 8.9 (Afanas'ev and Stesmans, 2000)."], "quench_ps": 14.1, "partly_crystallised": false, "density_g_cm3": 4.719, "optical_permittivity_zz": 4.162, "gap_ev": {"r2scan": 4.277, "hse06": 5.41, "dielectric_dependent_pbe0": 6.086, "dielectric_dependent_pbe0_with_vibrations": 5.686}, "cations": {"Sc": {"anions_around": 5.844, "median_bond_angstrom": 2.107}, "Ta": {"anions_around": 5.75, "median_bond_angstrom": 1.968}}, "largest_force_left_ev_angstrom": 0.032, "structure_from_learned_potential": {"lattice_angstrom": [[11.162, 0.0, 0.0], [0.0, 11.162, 0.0], [0.0, 0.0, 11.162]], "sites_fractional": [["Sc", 0.7983, 0.2138, 0.1848], ["Sc", 0.0764, 0.2112, 0.1775], ["Sc", 0.9546, 0.3752, 0.6718], ["O", 0.3034, 0.8693, 0.2476], ["Sc", 0.2572, 0.0024, 0.361], ["O", 0.1567, 0.3637, 0.6435], ["Sc", 0.2825, 0.2335, 0.9714], ["Ta", 0.4703, 0.0082, 0.9671], ["O", 0.5615, 0.2386, 0.2047], ["O", 0.8589, 0.8363, 0.3014], ["O", 0.4108, 0.9715, 0.7928], ["Sc", 0.5734, 0.8686, 0.7313], ["O", 0.9904, 0.2196, 0.5908], ["O", 0.4719, 0.5791, 0.9563], ["O", 0.6192, 0.9096, 0.3301], ["O", 0.8165, 0.6476, 0.6889], ["Ta", 0.9824, 0.6438, 0.682], ["O", 0.271, 0.6192, 0.4104], ["Sc", 0.7212, 0.8523, 0.1854], ["Sc", 0.1864, 0.7367, 0.2704], ["Sc", 0.9322, 0.7135, 0.4019], ["Sc", 0.3756, 0.2741, 0.2318], ["O", 0.6292, 0.7207, 0.8403], ["O", 0.4384, 0.737, 0.7252], ["Ta", 0.6842, 0.3382, 0.7178], ["O", 0.5605, 0.0093, 0.6024], ["O", 0.0809, 0.8283, 0.14], ["Sc", 0.2275, 0.951, 0.0944], ["Sc", 0.9776, 0.9602, 0.2521], ["O", 0.0638, 0.3654, 0.3546], ["O", 0.9694, 0.5139, 0.5541], ["O", 0.6589, 0.8079, 0.5637], ["O", 0.9788, 0.7324, 0.8357], ["O", 0.052, 0.603, 0.325], ["O", 0.6964, 0.446, 0.0885], ["Ta", 0.7992, 0.7553, 0.8524], ["O", 0.9414, 0.3229, 0.1155], ["Sc", 0.6362, 0.6117, 0.0227], ["O", 0.0955, 0.8588, 0.3852], ["Sc", 0.6668, 0.63, 0.5362], ["Sc", 0.8613, 0.4384, 0.9809], ["O", 0.4848, 0.6475, 0.4868], ["O", 0.1827, 0.1765, 0.8134], ["O", 0.4086, 0.3497, 0.0667], ["O", 0.1444, 0.0518, 0.2391], ["Sc", 0.3364, 0.5161, 0.0454], ["Sc", 0.0994, 0.909, 0.5673], ["O", 0.8277, 0.021, 0.1495], ["O", 0.9853, 0.5544, 0.0507], ["O", 0.9402, 0.1498, 0.2985], ["O", 0.457, 0.1773, 0.8965], ["Sc", 0.0741, 0.0413, 0.8786], ["O", 0.3857, 0.1203, 0.3295], ["O", 0.8292, 0.0046, 0.5282], ["O", 0.6138, 0.9838, 0.874], ["O", 0.6775, 0.6755, 0.1807], ["O", 0.7887, 0.5938, 0.9298], ["O", 0.0317, 0.5028, 0.7884], ["O", 0.7886, 0.3356, 0.5638], ["O", 0.5876, 0.9807, 0.0986], ["O", 0.6505, 0.1241, 0.4009], ["Sc", 0.484, 0.1391, 0.7078], ["O", 0.7097, 0.1694, 0.7405], ["O", 0.1345, 0.1223, 0.0285], ["Sc", 0.0863, 0.7032, 0.9987], ["Sc", 0.0727, 0.4765, 0.1842], ["Sc", 0.7178, 0.5122, 0.2684], ["O", 0.5889, 0.3899, 0.8514], ["O", 0.5856, 0.4652, 0.3813], ["O", 0.7858, 0.6109, 0.4038], ["O", 0.5578, 0.2799, 0.6071], ["O", 0.2218, 0.6428, 0.8717], ["O", 0.24, 0.8344, 0.6407], ["Sc", 0.1311, 0.4948, 0.4648], ["Sc", 0.301, 0.8278, 0.822], ["Sc", 0.5783, 0.3068, 0.0183], ["Ta", 0.2112, 0.4979, 0.7709], ["O", 0.4325, 0.5723, 0.2028], ["O", 0.7841, 0.8939, 0.7546], ["O", 0.3622, 0.0939, 0.0839], ["O", 0.2514, 0.4036, 0.9033], ["O", 0.1555, 0.8866, 0.9234], ["O", 0.2021, 0.3344, 0.1501], ["O", 0.7243, 0.2035, 0.0207], ["O", 0.7878, 0.8338, 0.0025], ["O", 0.3747, 0.8703, 0.9949], ["Sc", 0.8554, 0.0608, 0.7027], ["Sc", 0.3302, 0.6837, 0.5876], ["Sc", 0.76, 0.0311, 0.9761], ["Ta", 0.1677, 0.1804, 0.6432], ["O", 0.161, 0.6081, 0.6251], ["O", 0.0506, 0.0268, 0.6965], ["O", 0.9796, 0.7716, 0.5699], ["O", 0.6323, 0.5062, 0.6587], ["O", 0.3326, 0.1833, 0.6314], ["O", 0.8369, 0.3676, 0.8071], ["Sc", 0.6432, 0.298, 0.4482], ["Sc", 0.5148, 0.5695, 0.781], ["O", 0.7834, 0.3407, 0.3213], ["O", 0.3607, 0.5198, 0.6918], ["Sc", 0.5406, 0.0674, 0.2582], ["Ta", 0.6742, 0.963, 0.4847], ["Sc", 0.9254, 0.2753, 0.4233], ["Ta", 0.4247, 0.5387, 0.3619], ["O", 0.1729, 0.0668, 0.5077], ["O", 0.1976, 0.609, 0.1265], ["O", 0.9029, 0.07, 0.8796], ["O", 0.3478, 0.39, 0.3711]]}, "structure_after_r2scan": {"lattice_angstrom": [[11.539, 0.232, -0.032], [0.232, 10.902, -0.113], [-0.032, -0.113, 11.121]], "sites_fractional": [["Sc", 0.805, 0.2047, 0.1826], ["Sc", 0.076, 0.214, 0.184], ["Sc", 0.9244, 0.4075, 0.6638], ["O", 0.2986, 0.8647, 0.2449], ["Sc", 0.2556, 0.0014, 0.3618], ["O", 0.1927, 0.3747, 0.6187], ["Sc", 0.2725, 0.2399, 0.9752], ["Ta", 0.4689, 0.0096, 0.9721], ["O", 0.5495, 0.2367, 0.2105], ["O", 0.8724, 0.8211, 0.3022], ["O", 0.4124, 0.9751, 0.7971], ["Sc", 0.5725, 0.8646, 0.7344], ["O", 0.0067, 0.2623, 0.5844], ["O", 0.4741, 0.5882, 0.9562], ["O", 0.6299, 0.9014, 0.3347], ["O", 0.8452, 0.6201, 0.7017], ["Ta", 0.0033, 0.657, 0.6867], ["O", 0.2683, 0.6222, 0.4102], ["Sc", 0.734, 0.844, 0.1918], ["Sc", 0.183, 0.738, 0.2703], ["Sc", 0.9263, 0.6888, 0.4132], ["Sc", 0.3717, 0.2657, 0.2271], ["O", 0.6349, 0.7101, 0.8328], ["O", 0.4384, 0.7416, 0.7239], ["Ta", 0.6828, 0.3333, 0.724], ["O", 0.5627, 0.0069, 0.6096], ["O", 0.0812, 0.8331, 0.1371], ["Sc", 0.2263, 0.9563, 0.0922], ["Sc", 0.9819, 0.9523, 0.2558], ["O", 0.0648, 0.3602, 0.3401], ["O", 0.9817, 0.5309, 0.5376], ["O", 0.662, 0.7978, 0.5668], ["O", 0.979, 0.7411, 0.8411], ["O", 0.057, 0.6039, 0.3199], ["O", 0.692, 0.4396, 0.0887], ["Ta", 0.7993, 0.7391, 0.8512], ["O", 0.9344, 0.314, 0.1146], ["Sc", 0.6359, 0.6097, 0.0214], ["O", 0.1032, 0.8686, 0.3866], ["Sc", 0.6477, 0.6204, 0.5219], ["Sc", 0.8644, 0.4296, 0.9838], ["O", 0.4743, 0.6589, 0.4811], ["O", 0.1708, 0.1909, 0.811], ["O", 0.4064, 0.3557, 0.0706], ["O", 0.1459, 0.0543, 0.2395], ["Sc", 0.3423, 0.5257, 0.0404], ["Sc", 0.0954, 0.9195, 0.5657], ["O", 0.825, 0.0115, 0.1551], ["O", 0.9941, 0.5481, 0.0382], ["O", 0.9435, 0.145, 0.3011], ["O", 0.4582, 0.1808, 0.9033], ["Sc", 0.0692, 0.0499, 0.876], ["O", 0.3855, 0.1106, 0.3298], ["O", 0.8232, 0.0014, 0.5338], ["O", 0.6092, 0.9793, 0.8784], ["O", 0.677, 0.6704, 0.182], ["O", 0.79, 0.5871, 0.9401], ["O", 0.0471, 0.4967, 0.7729], ["O", 0.7834, 0.337, 0.5658], ["O", 0.582, 0.9775, 0.103], ["O", 0.6432, 0.1201, 0.4097], ["Sc", 0.4783, 0.1402, 0.7141], ["O", 0.7151, 0.1647, 0.7494], ["O", 0.1332, 0.1259, 0.0271], ["Sc", 0.0902, 0.7055, 0.9934], ["Sc", 0.0806, 0.4813, 0.1754], ["Sc", 0.7094, 0.5046, 0.2662], ["O", 0.5899, 0.3911, 0.8552], ["O", 0.581, 0.4704, 0.3856], ["O", 0.78, 0.5994, 0.4033], ["O", 0.5615, 0.2769, 0.6135], ["O", 0.2218, 0.6493, 0.8625], ["O", 0.2352, 0.8452, 0.6443], ["Sc", 0.1404, 0.4879, 0.4596], ["Sc", 0.3018, 0.8343, 0.8234], ["Sc", 0.5729, 0.3035, 0.0243], ["Ta", 0.2209, 0.4954, 0.7592], ["O", 0.4278, 0.5818, 0.2026], ["O", 0.7783, 0.8848, 0.7597], ["O", 0.3548, 0.1014, 0.0846], ["O", 0.2661, 0.4098, 0.896], ["O", 0.1579, 0.8936, 0.9208], ["O", 0.2, 0.3314, 0.1387], ["O", 0.7159, 0.1934, 0.0275], ["O", 0.782, 0.8222, 0.0038], ["O", 0.3731, 0.8738, 0.9949], ["Sc", 0.8511, 0.0453, 0.7134], ["Sc", 0.3278, 0.6912, 0.587], ["Sc", 0.7557, 0.018, 0.9773], ["Ta", 0.1696, 0.1967, 0.6401], ["O", 0.1648, 0.6161, 0.6217], ["O", 0.0348, 0.0407, 0.6928], ["O", 0.9771, 0.7817, 0.5729], ["O", 0.6324, 0.5087, 0.6581], ["O", 0.3309, 0.1766, 0.6387], ["O", 0.8341, 0.3684, 0.8093], ["Sc", 0.6425, 0.2969, 0.4518], ["Sc", 0.5126, 0.5722, 0.7792], ["O", 0.7769, 0.3315, 0.3231], ["O", 0.3654, 0.526, 0.6855], ["Sc", 0.5417, 0.0622, 0.2665], ["Ta", 0.6753, 0.9577, 0.4918], ["Sc", 0.9287, 0.2822, 0.4195], ["Ta", 0.4192, 0.5417, 0.3586], ["O", 0.1689, 0.0771, 0.5083], ["O", 0.1976, 0.6105, 0.1204], ["O", 0.9008, 0.0542, 0.8906], ["O", 0.3442, 0.3928, 0.3637]]}, "run_times": ["r²SCAN and HSE06 on the channel's crystal in our DFT code (8 atoms): 44 s on 16 vCPUs (Intel Xeon).", "melt and quench of the insulator on the channel with PET-MAD, 10 runs (228 atoms): 744 to 1,160 s each on 16 vCPUs (Intel Xeon).", "r²SCAN relaxation of the stack in our DFT code, 10 runs (228 atoms): 250 to 627 s each on 16 vCPUs (Intel Xeon).", "melt, quench and vibrations of the glass with PET-MAD, on its energy's gradient, 6 runs (108 atoms): 2,922 to 3,204 s each on 4 vCPUs (Intel Xeon).", "r²SCAN relaxation of the glass in our DFT code, 6 runs (108 atoms): 87 to 781 s each on 16 vCPUs (AMD EPYC, Intel Xeon).", "levels of the glass in our DFT code, once with HSE06 and twice with dielectric-dependent PBE0, 6 runs (108 atoms): 212 to 793 s each on 16 vCPUs (AMD EPYC, Intel Xeon)."]}